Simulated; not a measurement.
{"formula": "Ca3Fe2Si3O12", "space_group": "Ia-3d", "property": "the elastic constants, and the bulk, shear and Young's moduli", "method": {"name": "small strains, starting from the crystal as relaxed in r²SCAN+U (U = 2.5 eV on Fe)", "program": "our DFT code", "run_in": "r²SCAN+U", "as_run": ["Our DFT code strained the relaxed crystal, in r²SCAN+U."], "in_general": "The cell is strained slightly along each independent direction, its atoms are relaxed, and the elastic constants are read from the stresses, in the ground state's own method and magnetic order. The moduli are Hill's means for a dense polycrystal at 0 K. They say how a perfect crystal gives at first, and nothing of when it yields or breaks. Our DFT code, VASP or ABINIT gives the forces and stresses, and our own scripts fit the constants to them. Outside our DFT code they also relax the atoms, and they correct VASP's stress for its cutoff."}, "notes": ["Our DFT code strained the relaxed crystal, in r²SCAN+U."], "structure": {"cell": {"a": 12.071}, "sites": [["Ca", "24c", 0.125, 0, 0.25], ["Fe", "16a", 0, 0, 0], ["Si", "24d", 0.375, 0, 0.25], ["O", "96h", 0.0395, 0.049, 0.6558]], "relaxed_in": "r²SCAN+U (U = 2.5 eV on Fe)", "starting_structure": "a measured one from the Crystallography Open Database"}, "values": {"bulk_modulus_in_GPa": 155, "shear_modulus_in_GPa": 88, "Young's_modulus_in_GPa": 222}, "notes_on_the_results": {"notes": ["Elastic constants in GPa (atoms relaxed under strains of about 1%): C₁₁ = 285, C₁₂ = 90.1, C₄₄ = 81.9.", "A polycrystal, by Hill's mean: bulk modulus 155 GPa, shear modulus 87.8 GPa, Young's modulus 222 GPa, Poisson's ratio 0.26."]}, "run_times": {"this_calculation": ["Our DFT code, r²SCAN+U relaxation in a fixed cell for the elastic constants, 3 runs (160 atoms, 3×3×3 k-mesh, spin-polarised): from 3.4 min (4 steps) to 13 min (5 steps) on 16 vCPUs (AMD EPYC), summing to 24 min."]}}